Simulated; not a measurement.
{"formula": "Zr2FeAl3", "space_group": "P6_3/mmc", "property": "magnetic moments under pressure", "method": {"name": "r²SCAN, from cells of slightly less and more volume with the shape and atoms relaxed, at 0 K", "program": "dft", "known_error": "In our tests of r²SCAN on three strongly magnetic metals, the net moment's fall with pressure was within 12% of the measured one in two of them, but three times too small in YFe₂, and in 29 crystals whose d ln m/d ln V was 1 or more, another meta-GGA found no magnetic order in half, and typically differed by a factor of two in the rest."}, "notes": ["The remaining notes are on the crystal's structure and ground state.", "r²SCAN can give a metal moments that are too large, or that the real one lacks, and can choose the wrong order."], "caution": "The crystal's structure or ground state is in some doubt; see the notes after the results.", "values": {"log_moment_slope_with_log_volume": 0.86, "hydrostatic_bulk_modulus_GPa": 120}, "structure": {"cell": {"a": 5.266, "c": 8.487}, "sites": [["Zr", "4f", "1/3", "2/3", 0.0596], ["Fe", "2a", 0, 0, 0], ["Al", "6h", 0.8331, 0.6662, 0.25]], "relaxed_in": "r²SCAN", "starting_structure": "a calculated one from the Alexandria database"}, "ground_state": {"method": "r²SCAN", "program": "dft", "energy_above_hull_meV_per_atom": 0, "magnetic_order": "antiferromagnetic"}, "notes_on_the_results": {"notes": ["With 2% less and more volume (steps of 0.02 in ln V), and the shape and atoms relaxed, in the same magnetic order, the pressure changes by +2.48 and −2.33 GPa, which is a bulk modulus of 120 GPa. Each 1% of volume changes a by 0.34% and c by 0.32%.", "The integral of the spin density's size, which is 0.58 μB per atom, changes by −1.81% when squeezed and by +1.64% when stretched, so d ln m/d ln V is 0.86.", "The remaining notes are on the crystal's structure and ground state.", "A non-collinear magnetic order, of which none was calculated, is likely to be lower."]}, "run_times": {"this_property": ["r²SCAN relaxation in a fixed cell, 8 runs (24 atoms, 224 k-points, spin-polarised): from 24 s (2 steps) to 1.9 min (3 steps) on 16 vCPUs, summing to 7.7 min."]}}